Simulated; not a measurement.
{"formula": "Sr2TeO5", "space_group": "Cmcm", "property": "effective masses", "method": {"name": "r²SCAN without spin–orbit coupling or phonons, as the bare bands' conductivity masses, averaged over each edge's carriers at 300 K", "program": "The DFT code and BoltzTraP2 26.3.1", "known_error": "We have no test on bands as narrow as its holes', whose masses depend strongly on the functional, and whose real carriers often hop as small polarons, while in our tests the electrons' masses of 12 semiconductors were 8% off HSE06's."}, "notes": ["A carrier's mass is the harmonic mean over directions.", "The distance to the next band is the least at one k-point, among the states within 0.1 eV of the edge.", "Values are capped at 50 mₑ. A heavier mass is only rough, and the interpolation's noise can make it far too light.", "Coordinates of k are in the reciprocal axes of the conventional cell.", "The remaining notes are on the crystal's structure and ground state.", "The gap in r²SCAN is typically 20 to 30% too narrow, by our tests."], "structure": {"cell": {"a": 4.074, "b": 12.224, "c": 10.902}, "sites": [["Sr", "8f", 0, 0.1398, 0.0753], ["Te", "4c", 0, 0.841, 0.25], ["O", "4c", 0, 0.3123, 0.25], ["O", "8f", 0, 0.0513, 0.627], ["O", "8f", 0, 0.2674, 0.6211]], "relaxed_in": "r²SCAN", "starting_structure": "a calculated one from the Alexandria database"}, "values": {"electron_mass_mₑ": 0.6, "electron_masses_by_direction_mₑ": {"along a": 0.46, "along c": 0.61, "along b": 0.86}, "electron_density_of_states_mass_mₑ": 0.6, "effective_density_of_conduction_states_at_300_K_per_cm3": 1.2e+19, "conduction_bottom_at": "Γ", "distance_to_the_next_conduction_band_eV": 0.66, "hole_mass_mₑ": 6.0, "hole_masses_by_direction_mₑ": {"along a": 2.4, "along c": 17, "along b": "over 50"}, "hole_density_of_states_mass_mₑ": 12, "effective_density_of_valence_states_at_300_K_per_cm3": 9.9e+20, "valence_top_at": "near k = (0.5, 0, 0)", "distance_to_the_next_valence_band_eV": 0.0}, "ground_state": {"method": "r²SCAN", "program": "dft", "energy_above_hull_meV_per_atom": 120, "magnetic_order": "none"}, "notes_on_the_results": {"notes": ["Holes, whose edge lies at a point near k = (0.5, 0, 0): 2.38 mₑ along a, 16.6 along c and 56 along b, with a harmonic mean of 6.02. Their density-of-states mass, with all bands and valleys, is 11.6 mₑ. At the edge's own wavevector, the next band lies 0.03 eV lower. Among the states within 0.1 eV of the edge, that vertical distance falls to zero."]}, "run_times": {"this_property": ["r²SCAN single point with band energies, 5 runs (16 atoms, 48 k-points): from 6 s (bands at 50 k-points) to 17 s (bands at 320 k-points) on 16 vCPUs (AMD EPYC), summing to 61 s.", "r²SCAN single point with band energies, 2 runs (16 atoms, 48 k-points): 10 s (bands at 1 k-point) and 15 s (bands at 29 k-points) on 4 vCPUs (AMD EPYC).", "BoltzTraP2, band interpolation and Boltzmann transport (16 atoms, 8 bands, 568 irreducible k-points): 16 s on 4 vCPUs (Intel Xeon).", "Together these used 19 vCPU-minutes."]}}